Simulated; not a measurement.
{"formula": "Cs2RbMg2Br7", "space_group": "I4/mmm", "property": "spin–orbit splittings at the band edges", "method": {"name": "r²SCAN with spin–orbit coupling", "program": "dft", "known_error": "In our tests on 11 semiconductors with no atom heavier than tellurium, r²SCAN's split-off energies were typically 5% under the measured ones (in Carrier and Wei, arXiv:cond-mat/0403409), while its gaps are usually too narrow, and its spin splittings have had only one test against measurement (Sakano et al., arXiv:1205.3005)."}, "notes": ["The bands, and so the gap, were made self-consistent with spin–orbit coupling, with no atom moved.", "The crystal has an inversion, which with time reversal keeps every level twofold, so no band's spins are split.", "Coordinates of k are in the reciprocal axes of the conventional cell.", "The remaining notes are on the crystal's structure and ground state.", "The gap of a halide in r²SCAN+rVV10 is typically 25 to 35% too narrow, by our tests."], "values": {"r²SCAN_gap_without_the_coupling_eV": 4.1, "r²SCAN_gap_with_the_coupling_eV": 4.01, "valence_top_at": "zone-boundary point k = (0.5, 0.5, 0)", "conduction_bottom_at": "Γ", "valence_spin_splitting_meV": 0, "valence_spin_splitting_coefficient_α_eV_Å": 0, "conduction_spin_splitting_meV": 0, "conduction_spin_splitting_coefficient_α_eV_Å": 0}, "structure": {"cell": {"a": 5.327, "c": 28.028}, "sites": [["Cs", "4e", 0, 0, 0.1816], ["Rb", "2a", 0, 0, 0], ["Mg", "4e", 0, 0, 0.404], ["Br", "2b", 0, 0, 0.5], ["Br", "4e", 0, 0, 0.31], ["Br", "8g", 0, 0.5, 0.0916]], "relaxed_in": "r²SCAN+rVV10", "starting_structure": "a calculated one from the Alexandria database"}, "ground_state": {"method": "r²SCAN+rVV10", "program": "dft", "energy_above_hull_meV_per_atom": 27, "magnetic_order": "none"}, "notes_on_the_results": {"notes": ["Without the coupling, neither edge is a threefold level that lies clear of the other bands, so no split-off energy is given."]}, "run_times": {"this_property": ["r²SCAN single point, 2 runs (12 atoms): 10 s (25 k-points) and 17 s (100 k-points) on 4 vCPUs (Intel Xeon).", "r²SCAN single point with band energies, 2 runs (12 atoms, 25 k-points): 14 s (bands at 20 k-points) and 19 s (bands at 30 k-points) on 4 vCPUs (Intel Xeon).", "r²SCAN+SOC single point with band energies (12 atoms, 25 k-points, with a search for the band edges over many further k-points): 11 s on 16 vCPUs (Intel Xeon).", "Together these used 6.9 vCPU-minutes."]}}